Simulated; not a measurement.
{"formula": "V6Rh5Pt", "space_group": "Immm", "property": "altermagnetism and spin splitting", "method": {"name": "r²SCAN", "program": "dft", "known_error": "Its classing of a given order agreed with a second analysis for all 137 antiferromagnets in our tests, so it is as sure as the calculated order and structure."}, "notes": ["The values leave out spin–orbit coupling.", "The remaining notes are on the crystal's structure and ground state.", "r²SCAN can give a metal moments that are too large, or that the real one lacks, and can choose the wrong order."], "caution": "The crystal's structure or ground state is in some doubt; see the notes after the results.", "structure": {"cell": {"a": 3.854, "b": 7.316, "c": 11.624}, "sites": [["V", "4g", 0, 0.2442, 0], ["V", "8l", 0, 0.2525, 0.3308], ["Rh", "2b", 0, 0.5, 0.5], ["Rh", "4i", 0, 0, 0.1673], ["Rh", "4j", 0.5, 0, 0.3338], ["Pt", "2c", 0.5, 0.5, 0]], "relaxed_in": "r²SCAN", "starting_structure": "a calculated one from the Alexandria database"}, "values": {"is_altermagnet": false, "largest_spin_moment_within_a_sphere_μB": 1.14, "best_other_order_less_best_altermagnet_meV_per_magnetic_atom": -13}, "ground_state": {"method": "r²SCAN", "program": "dft", "energy_above_hull_meV_per_atom": 25, "magnetic_order": "antiferromagnetic", "kind_of_order_is_decided_in_this_method": false}, "notes_on_the_results": {"notes": ["In the calculated order, spins are opposed in half of the V2–V2 pairs at 2.69 Å and in half of the V1–V2 pairs at 2.75 Å. An element's sites are numbered as they come in the structure. The real crystal's pattern can be another.", "It isn't an altermagnet, since a translation takes one spin's atoms to the other's, which makes the two spins' bands the same at every k-point. Of the orders that were searched, the best altermagnet lies 13 meV per V higher. That compares the best order of each sort on the structure and k-points of the search's rougher runs, and so leaves out what each gains by relaxing.", "The remaining notes are on the crystal's structure and ground state.", "The magnetic order is undecided, since the lowest states are too close to rank with confidence."]}}